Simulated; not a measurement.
{"formula": "HfCr2CP", "space_group": "Cmcm", "property": "magnetic ordering temperature, exchange couplings and magnons", "method": {"name": "r²SCAN linear response, with a classical Monte Carlo", "program": "The DFT code and UppASD 6.0.2"}, "notes": ["The spins are turned slightly, with all the electrons free to relax, and the energy is mapped on E = −Σ J e·e over pairs of unit vectors, so a positive J favours parallel spins.", "The model leaves out anisotropy, which can hold a collinear order against a small gain.", "The Curie–Weiss temperature is much rougher than an ordering temperature, and can have the wrong sign where couplings compete.", "A coupling's neighbours are the number of such pairs that an atom of its first site has, on average.", "The values leave out spin–orbit coupling.", "The remaining notes are on the crystal's structure and ground state.", "r²SCAN puts the magnetic metals Cr, Fe and Co too low in energy beside many of their compounds, so one that has been made can seem unstable, most of all where that element is among its competing phases.", "r²SCAN can give a metal moments that are too large, or that the real one lacks, and can choose the wrong order."], "caution": "Some of these results are doubtful; see the notes after them.", "structure": {"cell": {"a": 3.462, "b": 10.548, "c": 6.811}, "sites": [["Hf", "4c", 0, 0.4614, 0.25], ["Cr", "8f", 0, 0.1717, 0.0606], ["C", "4a", 0, 0, 0], ["P", "4c", 0, 0.7416, 0.25]], "relaxed_in": "r²SCAN", "starting_structure": "a calculated one from the Alexandria database"}, "values": {"curie_temperature_K": null, "mean_field_temperature_K": null, "curie_weiss_temperature_K": -42, "model_keeps_the_order": false, "magnon_bandwidth_meV": null, "mean_spins_with_what_they_induce_μB": {"Cr": 1.11}, "chief_couplings": [{"pair": "Cr–Cr", "distance_Å": 2.53, "neighbours": 1, "spins": "opposed", "J_meV": -34.7}, {"pair": "Cr–Cr", "distance_Å": 2.53, "neighbours": 1, "spins": "parallel", "J_meV": 0.7}, {"pair": "Cr–Cr", "distance_Å": 2.58, "neighbours": 0.5, "spins": "parallel", "J_meV": -8.2}, {"pair": "Cr–Cr", "distance_Å": 2.58, "neighbours": 0.5, "spins": "opposed", "J_meV": -1.4}, {"pair": "Cr–Cr", "distance_Å": 3.46, "neighbours": 2, "spins": "parallel", "J_meV": {"from": 6.0, "to": 23.4}}, {"pair": "Cr–Cr", "distance_Å": 3.71, "neighbours": 0.5, "spins": "parallel", "J_meV": 6.0}, {"pair": "Cr–Cr", "distance_Å": 3.71, "neighbours": 0.5, "spins": "opposed", "J_meV": -0.2}, {"pair": "Cr–Cr", "distance_Å": 4.16, "neighbours": 4, "spins": "half opposed", "J_meV": {"from": -4.8, "to": 0.2}}, {"pair": "Cr–Cr", "distance_Å": 5.55, "neighbours": 1, "spins": "parallel", "J_meV": 6.4}, {"pair": "Cr–Cr", "distance_Å": 5.55, "neighbours": 3, "spins": "parallel", "J_meV": 1.8}, {"pair": "Cr–Cr", "distance_Å": 6.06, "neighbours": 3, "spins": "67% opposed", "J_meV": -2.6}, {"pair": "Cr–Cr", "distance_Å": 6.06, "neighbours": 1, "spins": "parallel", "J_meV": -1.5}, {"pair": "Cr–Cr", "distance_Å": 6.81, "neighbours": 0.5, "spins": "parallel", "J_meV": 7.0}, {"pair": "Cr–Cr", "distance_Å": 6.81, "neighbours": 1.5, "spins": "parallel", "J_meV": 0.7}]}, "ground_state": {"method": "r²SCAN", "program": "dft", "energy_above_hull_meV_per_atom": 133, "magnetic_order": "ferrimagnetic", "kind_of_order_is_decided_in_this_method": false}, "notes_on_the_results": {"notes": ["In this calculation it is a metal.", "All of one atom's couplings add up to: Cr +89.9 meV. In such a sum each counts as positive where it favours this order. The model fades them out between 12 and 24 Å, and each sum is of the faded ones, though the chief couplings are given whole. Pairs that the crystal's symmetry relates have different couplings in this order, which no Heisenberg model on a rigid lattice would give. One cause may be that the order strains the cell, so that the pairs' lengths differ from those listed by up to 0.04 Å. The couplings are therefore averaged, and then add up to: Cr +38.7 meV. In the model, parallel spins lie 26 meV per spin above this order, with the structure held.", "Cooled in UppASD, the model ends in another collinear order, 20 meV per spin below this order. That gain is 51.0% of the cooled state's energy. In that state the Cr–Cr pairs at 2.53 Å that are parallel in this order have a mean cosine of −1.00, and the Cr–Cr pairs at 6.06 Å that are parallel in this order have a mean cosine of −1.00. That is for the averaged couplings. With those that were calculated, a small turn lowers this order's energy.", "In a classical Monte Carlo (UppASD) the cooled state orders at 205 K, against 305 K in mean field. Since that state isn't the collinear order that was calculated, neither of its temperatures is given as a value. Couplings from small turns may not hold so far from the calculated order, so they suggest only that turning some spins would lower it. Pairs with the small moments of Cr carry 49% of the couplings. Such moments change their size as they turn, which the model leaves out, so the temperatures are rough. In a ferrimagnet the Curie–Weiss temperature describes only the susceptibility far above the transition, and says little about the transition itself.", "The response is on a k-mesh of 750 points, with a smearing of 0.1 eV.", "A metal's distant couplings converge slowly. In our test on 142 metals of up to 16 atoms, by the force theorem, a k-mesh 1.5 times as fine, with the couplings faded out by 36 Å, changed the mean-field temperature by a median 1%. It changed those stiffnesses and magnon speeds that we would give as values by a median 3%, and one in ten by over 14%, and it reversed the order's stability against small turns in 9 of the metals.", "The remaining notes are on the crystal's structure and ground state.", "The magnetic order is undecided, since the lowest states are too close to rank with confidence.", "In its magnetic order, a distortion shifts atoms by up to 0.04 Å, which is averaged out in the structure that is given."]}, "run_times": {"this_property": ["r²SCAN single point (10 atoms, 108 k-points, spin-polarised, light settings): 16 s on 4 vCPUs (AMD EPYC).", "r²SCAN single point with exchange couplings (10 atoms, 750 k-points, spin-polarised): 23 min on 16 vCPUs (Intel Xeon).", "UppASD, classical Heisenberg Monte Carlo temperature scan with the model's ground state (4 spins and 3,694 couplings per cell, supercells of some thousands of spins): 9.1 min on 4 vCPUs (AMD EPYC).", "Together these used 6.7 vCPU-hours."]}}